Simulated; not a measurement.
{"formula": "C5H5ClN2", "space_group": "P2_1/c", "property": "refractive index and optical absorption", "method": {"name": "r²SCAN+rVV10 by independent particles, moved to HSE06's gap, without excitons, local fields, phonons or spin–orbit coupling", "program": "dft", "known_error": "In our tests on three crystals of molecules or rare-gas atoms the refractive index was 6 to 9% too high, partly because their relaxed cells are denser than the measured ones."}, "notes": ["Local fields, which are strong in a molecule or a molecular ion, would lower the index most along its bonds, and can halve the birefringence.", "The onsets rest on HSE06's gap, which is too narrow in such crystals, and leave out excitons, which lower a real edge and so take back much of that error, or reverse it. In our two tests, that gap lay 0.3 and 0.4 eV above the measured edge of absorption.", "Coordinates of k are in the reciprocal axes of the conventional cell.", "The remaining notes are on the crystal's structure and ground state.", "In a crystal of molecules, the gap in r²SCAN+rVV10 was typically 35 to 45% narrower than by G₀W₀ in our tests."], "caution": "The crystal's structure or ground state is in some doubt; see the notes after the results.", "structure": {"cell": {"a": 6.52, "b": 7.435, "c": 11.988, "beta": 107.66}, "sites": [["C", "4e", 0.0185, 0.1279, 0.2549], ["C", "4e", 0.065, 0.6406, 0.366], ["C", "4e", 0.057, 0.2207, 0.0713], ["C", "4e", 0.2629, 0.2116, 0.6294], ["C", "4e", 0.3272, 0.2309, 0.7521], ["H", "4e", -0.0029, 0.2315, 0.9767], ["H", "4e", 0.0703, 0.5656, 0.1923], ["H", "4e", 0.2235, 0.5872, 0.4105], ["H", "4e", 0.3454, 0.1512, 0.4829], ["H", "4e", 0.5425, 0.1078, 0.6145], ["N", "4e", 0.2135, 0.1925, 0.3124], ["N", "4e", 0.386, 0.1297, 0.5711], ["Cl", "4e", 0.4207, 0.6478, 0.6681]], "relaxed_in": "r²SCAN+rVV10", "starting_structure": "a measured one from the Crystallography Open Database"}, "values": {"refractive_index_at_long_wavelengths": 1.8, "electronic_permittivity": 3.26, "refractive_index_at_589_nm": 1.86, "refractive_index_at_589_nm_by_polarisation": {"along b": 1.67, "at 4° from c": 1.91, "nearly perpendicular to the bc plane": 2.0}, "birefringence_at_long_wavelengths": 0.284, "birefringence_at_589_nm": 0.329, "abbe_number": 18, "onset_of_direct_absorption_at_1_per_μm_eV": 3.97, "onset_above_band_gap_eV": 0.03, "onset_of_direct_absorption_at_10_per_μm_eV": 4.03, "direct_absorption_at_589_nm_per_μm": 0, "efficiency_of_an_ideal_solar_cell_0.5_μm_thick_by_direct_absorption_percent": 0.0}, "ground_state": {"method": "r²SCAN+rVV10", "program": "dft", "energy_above_hull_meV_per_atom": 284, "magnetic_order": "none"}, "notes_on_the_results": {"notes": ["Every transition is moved up by 0.81 eV, which makes the least direct gap 3.97 eV, as in HSE06. The band gap in HSE06 is 3.95 eV, and without phonons nothing is absorbed between the two.", "The transition across r²SCAN+rVV10's least direct gap, at a point near k = (0, 0.16, 0), is weak: its Kane energy 2|p|²/m is 0.61 eV, as a mean over polarisations. The first transition at that point whose mean Kane energy is 1 eV or more lies 0.26 eV higher. But absorption is strong just above that gap, so the transition across the least direct gap doesn't describe the edge.", "Some polarisation reaches 1 per μm at 3.97 eV, and at 4.07 eV all of them do, a spread of 0.10 eV. The first polarisation lies at 29° from a and the last at 10° from c, 89° apart.", "Up to 11 eV, the mean ε₂, smoothed by 0.1 eV, has 7 peaks, of which the lowest in energy and the most prominent are 3.6 at 4.3 eV, 6.6 at 5.2 eV, 2.9 at 6.0 eV and 2.7 at 6.8 eV.", "The remaining notes are on the crystal's structure and ground state.", "Its volume ends 8% smaller and its cell's b ends 7% shorter than in the measured structure from which it began. The calculation leaves out thermal and zero-point expansion.", "Another structure of this formula, a measured one (COD 2230214) in space group P2_1/c too, made of separate C₅H₅N₂Cl molecules whose atoms are bonded differently, lies 8 meV per atom below the crystal."]}, "run_times": {"this_property": ["HSE06 single point with band energies (52 atoms, 12 k-points, bands at 9 k-points): 44 s on 16 vCPUs (Intel Xeon).", "r²SCAN+rVV10 single point with independent-particle optics (52 atoms, 36 k-points, 215 bands, k·p interpolation between the k-points): 53 s on 16 vCPUs (Intel Xeon).", "r²SCAN+rVV10 single point with independent-particle optics (52 atoms, 36 k-points, 1 k-point for the optics, 75 empty bands): 32 s on 16 vCPUs (Intel Xeon).", "Together these used 34 vCPU-minutes."]}}